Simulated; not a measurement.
{"formula": "Eu", "space_group": "Im-3m", "property": "the elastic constants, and the bulk, shear and Young's moduli", "method": {"name": "small strains, starting from the crystal as relaxed in PBEsol", "program": "our DFT code", "run_in": "PBEsol", "as_run": ["Our DFT code strained the relaxed crystal, in PBEsol."], "in_general": "The cell is strained slightly along each independent direction, its atoms are relaxed, and the elastic constants are read from the stresses, in the ground state's own method and magnetic order. The moduli are Hill's means for a dense polycrystal at 0 K. They say how a perfect crystal gives at first, and nothing of when it yields or breaks. Our DFT code, VASP or ABINIT gives the forces and stresses, and our own scripts fit the constants to them. Outside our DFT code they also relax the atoms, and they correct VASP's stress for its cutoff."}, "notes": ["Our DFT code strained the relaxed crystal, in PBEsol."], "caution": "Some of these results are doubtful; see the notes after them.", "structure": {"cell": {"a": 4.238}, "sites": [["Eu", "2a", 0, 0, 0]], "relaxed_in": "PBEsol", "starting_structure": "a measured one from the Crystallography Open Database"}, "values": {"bulk_modulus_in_GPa": 16, "shear_modulus_in_GPa": 10, "Young's_modulus_in_GPa": 24}, "notes_on_the_results": {"notes": ["Elastic constants in GPa (atoms relaxed under strains of about 2%, averaged over magnetic domains): C₁₁ = 20.0, C₁₂ = 14.1, C₄₄ = 19.9.", "A polycrystal, by Hill's mean: bulk modulus 16.1 GPa, shear modulus 9.6 GPa, Young's modulus 24.0 GPa, Poisson's ratio 0.25. The crystal is so anisotropic that the mean is only a rough guide, since Reuss's and Voigt's bounds put the shear modulus between 6.1 and 13.1 GPa."]}, "run_times": {"this_calculation": ["Our DFT code, PBEsol relaxation in a fixed cell for the elastic constants, 7 runs (4 atoms, 2,400 k-points, spin-polarised): from 62 s (1 step) to 4.5 min (5 steps) on 16 vCPUs (AMD EPYC), summing to 15 min."]}}